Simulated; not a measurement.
{"series": "The residual resistivity of amorphous Ni–Al–C with about 40 at.% C", "what_changes": "the share of Al, in place of Ni", "about": "These values are gathered from the members' own records, and the series may have further members that aren't given here. A pair of members is compared in the methods that have both. The methods disagree on it if two put it in opposite orders, each by more than any stated margin, and it's otherwise too close to tell if one is within that margin. Signs are counted likewise. A percentage is null where the mean size is within the margin. Agreement between methods doesn't show that they're right.", "quantities": [{"quantity": "the residual resistivity, in µΩ·cm", "methods_and_checks": ["The Kubo–Greenwood formula on plane-wave DFT in VASP, with our own extrapolation from an added scattering rate η to none, in three glasses of about 140 atoms that a learned potential quenched, with their atoms at rest after relaxations by a learned potential and then PBEsol. The cells' scatter leaves a value unsure by several per cent or more, in all the methods alike, so close members' order is unsure. We haven't tested the size of the glass's cell, or the speed of its quench. This method missed its lab check on glasses. r²SCAN (or PBEsol, for one with moments) was off by a factor of 1.5 on average, where our limit for passing is 1.35, against the measured resistivities of 14 amorphous alloys of transition metals with Si, Al or N. It was too low for 12 of them, and sevenfold too low for the richest in Si. It also put two of Ti with Si in the wrong order, among three pairs that differ only in composition. All were of two elements, only one had N, and none had Cu, Ru, Rh, Ir, B, C, O or two transition metals."], "members": [{"member": "12.1 at.% Al", "note": "Up to 50 of a cell's light atoms ended within 1.6 Å of another, and so are bonded to each other. A relaxation stopped early, with forces of up to 0.22 eV/Å and pressures of up to 0.2 GPa.", "r²SCAN": 237.0, "PBEsol": 230.0, "LDA": 230.0}, {"member": "24.3 at.% Al", "note": "Up to 52 of a cell's light atoms ended within 1.6 Å of another, and so are bonded to each other. A relaxation stopped early, with forces of up to 0.54 eV/Å and pressures of up to 0.3 GPa.", "r²SCAN": 298.0, "PBEsol": 282.0, "LDA": 281.0}], "agreement": {"margin": 10.0, "all methods": {"on_each_member's_sign": {"agree": 2, "disagree": 0}, "on_each_pair's_order": {"agree": 1, "disagree": 0}}, "PBEsol against r²SCAN": {"on_each_member's_sign": {"agree": 2, "disagree": 0}, "on_each_pair's_order": {"agree": 1, "disagree": 0}, "mean_difference": -11.5, "mean_absolute_difference_as_percent_of_the_mean_size": 4.3, "mean_absolute_difference_in_changes_between_members_as_percent_of_their_mean_size": 14.8}, "LDA against r²SCAN": {"on_each_member's_sign": {"agree": 2, "disagree": 0}, "on_each_pair's_order": {"agree": 1, "disagree": 0}, "mean_difference": -12.0, "mean_absolute_difference_as_percent_of_the_mean_size": 4.5, "mean_absolute_difference_in_changes_between_members_as_percent_of_their_mean_size": 16.4}}}]}